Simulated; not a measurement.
{"formula": "Sc3NiCu2Zn3", "space_group": "P-62m", "property": "orbital make-up of the electronic states", "method": {"name": "r²SCAN, with Löwdin's projections of the states", "program": "our DFT code", "known_error": "In our tests on 61 crystals, our DFT code and VASP agreed within 0.05 eV on a centre and 1 point on a share nine times in ten, but another choice of orbitals often changes a share by 10 to 60% of itself, and typically moves a centre by 0.1 eV, or by 0.3 for an early metal's d and 0.7 for a metal's p."}, "notes": ["Our DFT code projects the states on free atoms' orbitals, made orthogonal by Löwdin's method, and our own script averages over energy, so counts and shares are approximate.", "A shell's centre is the mean energy of the middle 80% of its filled states, over all its element's atoms, and its marks are the means around their 10% and 90% points. Its count includes its share of the bonds, so a formally empty shell has one too.", "In our tests against measurement (in arXiv:1505.05245 and arXiv:2007.11150), r²SCAN put the d states of Zn and Cd 1.6 to 3.2 eV too high.", "Energies are from the Fermi level, and states are counted down to −12 eV, or −17 for Sc 3d and Zn 3d. A shell may have gaps between its marks, so its centre is a mean and needn't be a level. Weight in a distant band can pull a mark far out, and the centre too.", "Densities of states are of both spins, and are converged to about 5%, except beside narrow peaks and in dips. Those at the Fermi level are averaged over about 0.1 eV, so beside a steep edge they take in its tail.", "The rest of the states lies in shells that aren't named, such as most elements' outer s, or in no orbital, as between the atoms. Most metals' empty p shells aren't projected on, so their neighbours' counts and shares take in part of that weight.", "The d shell of Sc is wide enough to take in part of the neighbours' states, so its weight in the filled states and at the Fermi level can be too high."], "values": {"filled_shells": {"Sc 3d": {"electrons_per_atom": 2.0, "centre_eV": -1.86, "lower_mark_eV": -4.9, "upper_mark_eV": -0.2}, "Ni 3d": {"electrons_per_atom": 9.0, "centre_eV": -1.86, "lower_mark_eV": -2.8, "upper_mark_eV": -1.1}, "Cu 3d": {"electrons_per_atom": 9.7, "centre_eV": -3.54, "lower_mark_eV": -4.0, "upper_mark_eV": -3.0}, "Zn 3d": {"electrons_per_atom": 9.9, "centre_eV": -7.26, "lower_mark_eV": -7.5, "upper_mark_eV": -7.1}}, "states_at_the_fermi_level_per_eV_per_atom": 0.76, "mean_states_per_eV_per_atom_in_ranges_from_the_fermi_level": {"−1.5 to 0 eV": 0.6, "−0.3 to 0 eV": 0.77, "0 to 0.3 eV": 0.81, "0 to 1.5 eV": 0.58}, "shares_at_the_fermi_level_percent": {"Sc 3d": 52, "Ni 3d": 9, "Cu 3d": 3, "Zn 3d": 1, "the rest": 36}, "states_at_the_fermi_level_per_eV_per_atom_of_its_element": {"Sc 3d": 1.18, "Ni 3d": 0.61, "Cu 3d": 0.092, "Zn 3d": 0.013}}, "structure": {"cell": {"a": 6.715, "c": 3.659}, "sites": [["Sc", "3f", 0.4025, 0, 0], ["Ni", "1a", 0, 0, 0], ["Cu", "2d", "1/3", "2/3", 0.5], ["Zn", "3g", 0.7529, 0, 0.5]], "relaxed_in": "r²SCAN", "starting_structure": "a calculated one from the Open Quantum Materials Database"}, "ground_state": {"method": "r²SCAN", "program": "our DFT code", "energy_above_hull_meV_per_atom": 26, "magnetic_order": "none"}, "notes_on_the_results": {"notes": ["Within 1.5 eV of the Fermi level the density of states, per eV and atom and averaged over about 0.1 eV, is highest (1.01) at the lower end of that range. Within 1.5 eV of the Fermi level it is lowest (0.32) at +1.30 eV."]}, "run_times": {"this_property": ["Our DFT code, r²SCAN single point with density of states (9 atoms, 360 k-points, 2,592-point k-mesh for the density of states): 28 s on 16 vCPUs (AMD EPYC)."]}}